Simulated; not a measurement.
{"formula": "Pb2ScPaO6", "space_group": "C2/m", "property": "spin–orbit splittings at the band edges", "method": {"name": "r²SCAN with spin–orbit coupling", "program": "dft", "known_error": "In our tests on 11 semiconductors with no atom heavier than tellurium, r²SCAN's split-off energies were typically 5% under the measured ones (in Carrier and Wei, arXiv:cond-mat/0403409), while its gaps are usually too narrow, and its spin splittings have had only one test against measurement (Sakano et al., arXiv:1205.3005)."}, "notes": ["The bands, and so the gap, were made self-consistent with spin–orbit coupling, with no atom moved.", "The crystal has an inversion, which with time reversal keeps every level twofold, so no band's spins are split.", "Coordinates of k are in the reciprocal axes of the conventional cell.", "The remaining notes are on the crystal's structure and ground state.", "Few compounds of Pa have been made, so a missing competing phase is likelier than usual.", "Where empty 5f levels set the gap, that in r²SCAN can be far narrower than a hybrid functional's, and we haven't tested it against measurement.", "With spin–orbit coupling a gap in r²SCAN is usually too narrow, so it needn't be nearer the real one than the gap without."], "structure": {"cell": {"a": 10.106, "b": 5.938, "c": 6.091, "beta": 125.39}, "sites": [["Pb", "4i", 0.2548, 0, 0.7924], ["Sc", "2a", 0, 0, 0], ["Pa", "2d", 0, 0.5, 0.5], ["O", "4i", 0.2495, 0, 0.328], ["O", "8j", 0.0566, 0.2471, 0.8136]], "relaxed_in": "r²SCAN", "starting_structure": "a calculated one from the Alexandria database"}, "values": {"r²SCAN_gap_without_the_coupling_eV": 2.32, "r²SCAN_gap_with_the_coupling_eV": 1.99, "valence_top_at": "zone-boundary point k = (0.5, 0.5, −0.5)", "conduction_bottom_at": "zone-boundary point k = (1, 0, 0)", "valence_spin_splitting_meV": 0, "valence_spin_splitting_coefficient_α_eV_Å": 0, "conduction_spin_splitting_meV": 0, "conduction_spin_splitting_coefficient_α_eV_Å": 0}, "ground_state": {"method": "r²SCAN", "program": "dft", "energy_above_hull_meV_per_atom": 66, "magnetic_order": "none"}, "notes_on_the_results": {"notes": ["Without the coupling, the conduction edge at the zone-boundary point k = (1, 0, 0) has three levels within 1.38 eV. With it, the second pair of levels there lies 886 meV higher than the first, and the third 1.65 eV higher. The closest fit to one threefold level has a split-off energy of 744 meV. That doesn't count as a value, since they may be unrelated f levels of Pa.", "Without the coupling, the valence edge isn't a threefold level that lies clear of the other bands, so it gets no split-off energy."]}, "run_times": {"this_property": ["r²SCAN+SOC single point with band energies (10 atoms, 4×4×4 k-mesh, with a search for the band edges over many further k-points): 11 s on 16 vCPUs (Intel Xeon)."]}}